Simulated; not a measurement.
{"series": "decomposition of an adsorbed fragment, as the crystal changes (reaction: SiH₂CH₃* → SiH₂* + CH₃*; face: (001)-2×1; cover of the other sites: none; site: the two atoms of one dimer; other atom's group: H)", "what_changes": "the crystal", "about": "These values are gathered from the members' own records, and the series may have further members that aren't given here. A pair of members is compared in the methods that have both. The methods disagree on it if two put it in opposite orders, each by more than any stated margin, and it's otherwise too close to tell if one is within that margin. Signs are counted likewise. A percentage is null where the mean size is within the margin. Agreement between methods doesn't show that they're right.", "quantities": [{"quantity": "the reaction energy, in eV", "methods_and_checks": ["Plane-wave PAW DFT on slabs in the DFT code, with no zero-point terms. A learned potential proposed the structures, r²SCAN+rVV10 converged them, and any other method is a single point on those. This sort of step missed our check against measurements. Against a barrier that we estimated from the measured lifetime of SiH₃ on Si(001) and an assumed prefactor, with zero-point terms added and the lowest of our mechanisms, r²SCAN+rVV10 was 0.34 eV too low (36% of its size). On the same structures the error was 0.34 eV (37%) in HSE06-D3(BJ), 0.53 eV (56%) in rev-vdW-DF2, 0.40 eV (43%) in RPBE. RPBE has no dispersion term, so can put a state that dispersion binds, as it does a large adsorbed molecule, far too high. The methods' agreement is therefore also counted without it."], "members": [{"member": "Ge, at the two atoms of one dimer (Ge–SiH₂CH₃ and Ge–H)", "note": "Its own record lists a doubt.", "r²SCAN+rVV10": -0.03, "HSE06-D3(BJ)": 0.03, "rev-vdW-DF2": 0.12, "RPBE": 0.12}, {"member": "Si, at the two atoms of one dimer (Si–SiH₂CH₃ and Si–H)", "note": "Its own record lists a doubt.", "r²SCAN+rVV10": -0.84, "HSE06-D3(BJ)": -0.79, "rev-vdW-DF2": -0.72, "RPBE": -0.68}], "agreement": {"margin": 0.03, "all methods but RPBE": {"on_each_member's_sign": {"agree": 1, "disagree": 0, "too_close_to_tell": 1}, "on_each_pair's_order": {"agree": 1, "disagree": 0}}, "all methods": {"on_each_member's_sign": {"agree": 1, "disagree": 0, "too_close_to_tell": 1}, "on_each_pair's_order": {"agree": 1, "disagree": 0}}, "HSE06-D3(BJ) against r²SCAN+rVV10": {"on_each_member's_sign": {"agree": 1, "disagree": 0, "too_close_to_tell": 1}, "on_each_pair's_order": {"agree": 1, "disagree": 0}, "mean_difference": 0.055, "mean_absolute_difference_as_percent_of_the_mean_size": 12.6, "mean_absolute_difference_in_changes_between_members_as_percent_of_their_mean_size": 1.2}, "rev-vdW-DF2 against r²SCAN+rVV10": {"on_each_member's_sign": {"agree": 1, "disagree": 0, "too_close_to_tell": 1}, "on_each_pair's_order": {"agree": 1, "disagree": 0}, "mean_difference": 0.135, "mean_absolute_difference_as_percent_of_the_mean_size": 31.0, "mean_absolute_difference_in_changes_between_members_as_percent_of_their_mean_size": 3.7}, "RPBE against r²SCAN+rVV10": {"on_each_member's_sign": {"agree": 1, "disagree": 0, "too_close_to_tell": 1}, "on_each_pair's_order": {"agree": 1, "disagree": 0}, "mean_difference": 0.155, "mean_absolute_difference_as_percent_of_the_mean_size": 35.6, "mean_absolute_difference_in_changes_between_members_as_percent_of_their_mean_size": 1.2}}}]}